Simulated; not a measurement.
{"formula": "NaIF6", "space_group": "R-3", "property": "band gap", "method": {"name": "HSE06, without phonons or spin–orbit coupling, but for the values that name the coupling", "program": "dft"}, "notes": ["HSE06's band edges were sought on its k-mesh, at points where the ground state's bands lie at or near their edges, and where its own levels pointed to a narrower gap. So a place that symmetry doesn't fix is usually taken from those bands, and is only rough.", "The change that spin–orbit coupling makes to the gap is from HSE06 made self-consistent with it.", "Coordinates of k are in the reciprocal axes of the conventional cell."], "structure": {"cell": {"a": 5.365, "c": 15.342}, "sites": [["Na", "3a", 0, 0, 0], ["I", "3b", 0, 0, 0.5], ["F", "18f", 0.0226, 0.3739, 0.2426]], "relaxed_in": "r²SCAN", "starting_structure": "a calculated one, made by putting other elements into a structure from the Materials Project or the Crystallography Open Database and relaxing it with the learned potential PET-OMat"}, "values": {"band_gap_eV": 5.44, "gap_type": "indirect", "valence_top_at": "near k = (0.2, 0.2, 1.5)", "conduction_bottom_at": "zone-boundary point k = (0, 0, 1.5)", "least_direct_gap_eV": 5.48, "least_direct_gap_at": "zone-boundary point k = (0, 0, 1.5)", "band_gap_with_spin_orbit_eV": 4.99, "least_direct_gap_with_spin_orbit_eV": 5.03}, "ground_state": {"method": "r²SCAN", "program": "dft", "energy_above_hull_meV_per_atom": 31, "band_gap_eV": 4.57, "band_gap_with_spin_orbit_eV": 4.12, "magnetic_order": "none"}, "notes_on_the_results": {"on_the_method": {"known_error": "In our tests on ten ionic halides to which it gave 4 to 6 eV, HSE06 was 1.1 to 2.6 eV narrower than the measured band gap."}}, "run_times": {"this_property": ["HSE06 single point with band energies, 2 runs (8 atoms): 9 s (50 k-points, bands at 5 k-points) and 9 s (3×3×3 k-mesh, bands at 4 k-points) on 16 vCPUs (AMD EPYC).", "HSE06+SOC single point with band energies (8 atoms, 3×3×3 k-mesh, bands at 4 k-points): 38 s on 16 vCPUs (AMD EPYC).", "Together these used 15 vCPU-minutes."]}}